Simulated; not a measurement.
{"formula": "NdBO3", "space_group": "Pnma", "property": "refractive index and optical absorption", "method": {"name": "r²SCAN by independent particles, moved to HSE06's gap, without excitons, local fields, phonons or spin–orbit coupling", "program": "our DFT code"}, "notes": ["The 4f electrons of Nd are held in the core, so every transition from or to them is missing, and the real crystal can absorb light below these onsets.", "The onsets share the error of HSE06's gap. In our tests on 19 crystals other than halides to which it gave over 6 eV, HSE06 missed the measured gap, mostly an edge of absorption, by 0.65 eV on average, and was usually too narrow.", "Coordinates of k are in the reciprocal axes of the conventional cell.", "The remaining notes are on the crystal's structure and ground state.", "Nd is calculated as trivalent, with its 4f electrons held in the core, so their moment and levels are left out. Its PAW file is pslibrary's, regenerated with an added f projector that was set by agreement with VASP.", "The gap in r²SCAN is usually too narrow, but the 4f levels that are left out, above all Pr's and Tb's, can really lie inside a wide gap, and make the real one narrower still."], "values": {"refractive_index_at_long_wavelengths": 1.84, "electronic_permittivity": 3.39, "refractive_index_at_589_nm": 1.86, "refractive_index_at_589_nm_by_polarisation": {"along a": 1.81, "along b": 1.89, "along c": 1.89}, "birefringence_at_long_wavelengths": 0.07, "birefringence_at_589_nm": 0.073, "abbe_number": 57, "onset_of_direct_absorption_at_1_per_μm_eV": 6.6, "onset_above_band_gap_eV": 0.22, "onset_of_direct_absorption_at_10_per_μm_eV": 7.52, "direct_absorption_at_589_nm_per_μm": 0, "efficiency_of_an_ideal_solar_cell_0.5_μm_thick_by_direct_absorption_percent": 0.0}, "measured": ["Measured: refractive index 1.903 (at 589 nm, greatest principal value)."], "structure": {"cell": {"a": 5.744, "b": 5.048, "c": 8.1}, "sites": [["Nd", "4c", 0.2422, 0.25, 0.0848], ["B", "4c", 0.0832, 0.25, 0.7377], ["O", "4c", 0.099, 0.25, 0.5696], ["O", "8d", 0.0876, 0.0157, 0.8235]], "relaxed_in": "r²SCAN", "starting_structure": "a measured one from the Crystallography Open Database"}, "ground_state": {"method": "r²SCAN", "program": "our DFT code", "energy_above_hull_meV_per_atom": 0, "magnetic_order_without_4f_moments": "none"}, "notes_on_the_results": {"notes": ["Every transition is moved up by 1.14 eV, which makes the least direct gap 6.38 eV, as in HSE06. That is also its band gap.", "The transition across r²SCAN's least direct gap, at a point near k = (0.3, 0, 0), is forbidden or nearly so: its Kane energy 2|p|²/m is under 0.01 eV. The first transition at that point whose mean Kane energy is 1 eV or more lies 1.44 eV higher.", "Some polarisation reaches 1 per μm at 6.47 eV, and at 7.14 eV all of them do, a spread of 0.67 eV. By axis, it is first reached at 7.00 eV along a, 6.47 eV along b and 7.14 eV along c.", "Up to 13 eV, the mean ε₂, smoothed, has a peak of 6.1 at 10.2 eV."], "on_the_method": {"known_error": "We have no test with 4f electrons held in the core, and in our tests on 54 other crystals with direct gaps over 1.2 eV, it missed the refractive index measured below the gap by 3% on average."}}, "run_times": {"this_property": ["Our DFT code, HSE06 single point with band energies (20 atoms, 24 k-points, bands at 3 k-points): 57 s on 16 vCPUs (AMD EPYC).", "Our DFT code, r²SCAN single point with independent-particle optics, 2 runs (20 atoms, 72 k-points): 18 s (1 k-point for the optics, 56 empty bands) and 7.5 min (74 empty bands) on 4 vCPUs (AMD EPYC).", "Together these used 47 vCPU-minutes."]}}